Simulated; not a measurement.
{"formula": "Sr3Ag2Au", "space_group": "Cmmm", "property": "orbital make-up of the electronic states", "method": {"name": "r²SCAN, with Löwdin's projections of the states", "program": "our DFT code", "known_error": "In our tests on 61 crystals, our DFT code and VASP agreed within 0.05 eV on a centre and 1 point on a share nine times in ten, but another choice of orbitals often changes a share by 10 to 60% of itself, and typically moves a centre by 0.1 eV, or by 0.3 for an early metal's d and 0.7 for a metal's p."}, "notes": ["Our DFT code projects the states on free atoms' orbitals, made orthogonal by Löwdin's method, and our own script averages over energy, so counts and shares are approximate.", "A shell's centre is the mean energy of the middle 80% of its filled states, over all its element's atoms, and its marks are the means around their 10% and 90% points. Its count includes its share of the bonds, so a formally empty shell has one too.", "Energies are from the Fermi level, and states are counted down to −12 eV. A shell may have gaps between its marks, so its centre is a mean and needn't be a level. Weight in a distant band can pull a mark far out, and the centre too.", "Densities of states are of both spins, and are converged to about 5%, except beside narrow peaks and in dips. Those at the Fermi level are averaged over about 0.1 eV, so beside a steep edge they take in its tail.", "The rest of the states lies in shells that aren't named, such as most elements' outer s, or in no orbital, as between the atoms. Most metals' empty p shells aren't projected on, so their neighbours' counts and shares take in part of that weight.", "The empty d shell of Sr is projected on for the shares, and not for the counts.", "The d shell of Sr is wide enough to take in part of the neighbours' states, so its weight at the Fermi level can be too high.", "These states are calculated without spin–orbit coupling, which would split Au 5d."], "values": {"filled_shells": {"Ag 4d": {"electrons_per_atom": 9.9, "centre_eV": -4.96, "lower_mark_eV": -5.2, "upper_mark_eV": -4.7}, "Au 5d": {"electrons_per_atom": 9.9, "centre_eV": -4.58, "lower_mark_eV": -4.9, "upper_mark_eV": -4.3}}, "states_at_the_fermi_level_per_eV_per_atom": 0.76, "mean_states_per_eV_per_atom_in_ranges_from_the_fermi_level": {"−1.5 to 0 eV": 0.33, "−0.3 to 0 eV": 0.73, "0 to 0.3 eV": 0.76, "0 to 1.5 eV": 0.64}, "shares_at_the_fermi_level_percent": {"Sr 4d": 66, "Ag 4d": 1, "Au 5d": 1, "the rest": 32}, "states_at_the_fermi_level_per_eV_per_atom_of_its_element": {"Sr 4d": 1.0, "Ag 4d": 0.034, "Au 5d": 0.05}}, "structure": {"cell": {"a": 5.454, "b": 16.394, "c": 3.869}, "sites": [["Sr", "2a", 0, 0, 0], ["Sr", "4i", 0, 0.3385, 0], ["Ag", "4j", 0, 0.1726, 0.5], ["Au", "2c", 0.5, 0, 0.5]], "relaxed_in": "r²SCAN", "starting_structure": "a calculated one from the Alexandria database"}, "ground_state": {"method": "r²SCAN", "program": "our DFT code", "energy_above_hull_meV_per_atom": 61, "magnetic_order": "none"}, "notes_on_the_results": {"notes": ["Within 1.5 eV of the Fermi level the density of states, per eV and atom and averaged over about 0.1 eV, is highest (0.77) at +0.15 eV. Within 1.5 eV of the Fermi level it is lowest (0.14) at −1.40 eV."]}, "run_times": {"this_property": ["Our DFT code, r²SCAN single point with density of states, 2 runs (6 atoms, 441 k-points, 2,873-point k-mesh for the density of states): 20 to 23 s each on 16 vCPUs (AMD EPYC).", "Of these, the runs added for the analysis of the shells (methods run: r²SCAN) used 5.3 vCPU-minutes.", "Of these, the runs added for the analysis of the Fermi level (methods run: r²SCAN) used 6.1 vCPU-minutes.", "A calculation may also rest on runs that weren't added for it."]}}